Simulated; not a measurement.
{"formula": "Sr4Fe3WO12", "space_group": "P4/mmm", "property": "band gap", "method": {"name": "HSE06, without phonons or spin–orbit coupling", "program": "dft", "known_error": "In our tests on 44 magnetic insulators of 3d metals, HSE06 missed the measured gap, mostly an edge of absorption, by 0.7 eV on average, and was usually too wide."}, "notes": ["Whether the gap is direct is left open, since the calculated cell is nearly 4 copies of a smaller one, whose bands it folds together.", "HSE06 can hold up moments and open a false gap in a compound that is really a metal, as many with one d electron or a mixed valence are.", "HSE06 with spin–orbit coupling isn't set up here for magnets.", "Spin–orbit coupling, which is left out, may change this gap.", "The remaining notes are on the crystal's structure and ground state.", "r²SCAN+U can choose the wrong magnetic order, or give one to a crystal that really has none."], "structure": {"cell": {"a": 5.522, "c": 7.943}, "sites": [["Sr", "4i", 0, 0.5, 0.2348], ["Fe", "1a", 0, 0, 0], ["Fe", "1b", 0, 0, 0.5], ["Fe", "1c", 0.5, 0.5, 0], ["W", "1d", 0.5, 0.5, 0.5], ["O", "2g", 0, 0, 0.2472], ["O", "2h", 0.5, 0.5, 0.2604], ["O", "4j", 0.2577, 0.2577, 0], ["O", "4k", 0.2563, 0.2563, 0.5]], "relaxed_in": "r²SCAN+U (U = 2.5 eV on Fe and 3 eV on W)", "starting_structure": "a guess, made by putting other elements into another crystal's structure, and relaxing or resizing it with learned potentials"}, "values": {"band_gap_eV": 0.98, "gap_type": null, "least_direct_gap_eV": null, "band_gap_with_spin_orbit_eV": null, "sizes_of_the_largest_moments_within_atomic_spheres_μB": {"Fe": 4.03, "O": 0.11}}, "ground_state": {"method": "r²SCAN+U", "program": "dft", "energy_above_hull_meV_per_atom": 3, "band_gap_eV": 0.34, "band_gap_with_spin_orbit_eV": 0.34, "magnetic_order": "ferrimagnetic"}, "run_times": {"this_property": ["HSE06 single point with band energies, 2 runs (20 atoms, 32 k-points, bands at 1 k-point, spin-polarised): 35 s each on 16 vCPUs (AMD EPYC).", "PBEsol+U single point, 2 runs (20 atoms, 18 k-points, spin-polarised): 10 s each on 4 vCPUs (AMD EPYC).", "PBEsol+U search for the lowest filling of the orbitals (20 atoms, 18 k-points, spin-polarised, light settings): 12 s on 4 vCPUs (AMD EPYC).", "Together these used 21 vCPU-minutes."]}}